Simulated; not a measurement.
{"material": "amorphous SiO₂/largely crystalline HfO₂ with an oxide layer of 50% Ag and 50% Sr, at 10.9×10¹⁴ cations/cm²", "family": "thinner and thicker dipole layers between amorphous silica and largely crystalline hafnia", "design": {"dopant": "Ag", "codopant": "Sr", "share": 50, "cations": 12}, "added_cations_1e14_per_cm2": {"Ag": 5.44, "Sr": 5.44}, "method": "Learned potentials made this structure. NEP89 quenched the two films, and PET-MAD relaxed them, and then, with every mass set to 25 u, melted the middle of the stack at 5000 K, held it at 3200 K for 4.5 ps, cooled it to 1400 K in 9 ps and then to 100 K, and relaxed it. r²SCAN at 500 eV (PAW, Γ point, dipole correction) then relaxed it for up to 12 steps, towards 0.12 eV/Å. Atoms tagged 0 stayed where the potentials put them, and those tagged 2 moved as one body. The undoped stacks' and crystalline oxides' values were calculated beforehand in the DFT code, with the same PAW files. A threshold shift is the vacuum step of a blank, which is the same stack with a layer of HfO₂, less this stack's. The blank's layer has as many cations as this one. What HSE06 adds to the blank is taken from a blank with eight. No cell was tested for whether bonds still join the silica to the hafnia.", "check_against_measurements": "At this dose the method failed its check. With La, Al and Y, mean shifts from the blank were 0.37 V off, where predicting no shift gives 0.29, though the three came out in the measured order. From the stack with no layer, which wasn't the check's zero, they were 0.20 V off. The measured values were interpolated or scaled from other doses, and the other elements and quantities are unchecked at this one. No measured shift was compared for Ag. Measured with Sr alone, in other stacks: the most negative of five caps of unknown dose (Kirsch et al., Applied Physics Letters, 2008), whose shifts were 0.25 to 0.6 V in size (Sivasubramani et al., VLSI Symposium 2007).", "limits": "There is no silicon channel, gate metal or fixed charge, and the layer was put at the interface by hand. The potentials have no explicit long-range electrostatics. PET-MAD's energies favour large dipoles more than r²SCAN's do, so it probably exaggerates differences between layers. The slab's free faces can set its gap. The melt's height is fixed by an assumed volume for each oxide, which the added thickness mostly repeats.", "note": "This is one small glass. Its step scatters from glass to glass by 0.6 to 1.2 V, depending on the layer, so only the mean of many is a prediction. A state's shares are as the DFT code divides it among the atoms, and another division would give other shares.", "zero_of_the_shifts": "The blank only adds HfO₂ to HfO₂, which should shift nothing, yet its vacuum step lies 0.41 ± 0.05 V from that of the stack with no layer, for an unknown cause. So the zero of these shifts is unsure by about that much, and those from the blank were mostly more negative than the measured ones.", "threshold_shift_of_all_cells_V": {"mean": -1.502, "standard_error": 0.084, "cells": 121, "mean_from_the_stack_with_no_layer": -1.075}, "r2SCAN": {"vacuum_step_hafnia_less_silica_eV": 0.154, "slab_gap_eV": 2.751, "highest_filled_state_shares": {"Si": 0.0, "O": 0.63, "Hf": 0.03, "Ag": 0.33, "Sr": 0.01}, "lowest_empty_state_shares": {"Si": 0.01, "O": 0.43, "Hf": 0.08, "Ag": 0.46, "Sr": 0.03}, "threshold_shift_V": -2.083, "largest_force_left_eV_per_angstrom": 0.055, "dopants": {"Ag": {"effective_coordination_number": 3.88, "oxygen_bond_angstrom": 2.39, "share_of_its_oxygens_on_Si": 0.45, "share_of_its_oxygens_on_Hf": 0.64}, "Sr": {"effective_coordination_number": 4.9, "oxygen_bond_angstrom": 2.521, "share_of_its_oxygens_on_Si": 0.41, "share_of_its_oxygens_on_Hf": 0.73}}, "Si_O_Si_bridges": 41, "oxygens_on_one_Si": 14, "O_O_bonds": 0}, "structure_from_the_learned_potentials": {"cell_angstrom": [10.5, 10.5, 30.0], "elements": "Si Si O O Si O O Si O Si Si Si O O O O Si Si O O O O Si O O O O O Si O Si O O O O O Si O Si O Si O O O O O O O O O Si O Si Si Si Si O Si O O O O O Si Si O O O O O O Si O Hf O Hf O O O O O O O O O Hf O Hf Hf O O O O O O Hf Hf O Hf Hf O O O O O O Hf Hf O Hf Hf Hf O O Hf O Hf O O Hf O Hf O O Hf Hf O Hf O O O O O O Hf O O O O Hf O Hf O O O Ag Ag O Sr Sr Sr O Sr O Ag Ag Ag O Sr O O O O Sr Ag", "tags": "011000010001101000101101010110100101011010111000000101110001111011010101222121111121211212211212111121122221112122212222222212112221112211221111111111111111111111111", "positions_angstrom": [[4.136, 7.156, 6.298], [7.394, 10.447, 13.941], [8.287, 1.257, 14.295], [8.192, 3.64, 8.616], [0.783, 10.255, 5.95], [3.46, 0.611, 8.982], [5.888, 6.121, 8.517], [4.576, 6.035, 11.525], [10.328, 5.417, 7.895], [1.398, 2.364, 6.444], [1.23, 7.497, 5.869], [9.916, 10.479, 17.43], [9.915, 7.736, 14.4], [1.045, 3.868, 6.02], [2.558, 2.757, 10.032], [9.166, 0.664, 8.815], [3.33, 0.616, 7.375], [4.938, 7.411, 8.914], [6.041, 5.234, 11.449], [4.761, 0.127, 6.836], [0.15, 2.064, 15.1], [1.0, 0.312, 17.3], [5.347, 4.935, 7.495], [3.341, 0.748, 11.644], [4.253, 4.158, 8.404], [8.318, 9.407, 12.993], [7.31, 9.97, 7.051], [0.948, 6.474, 10.119], [8.719, 7.816, 13.293], [4.71, 5.647, 6.179], [8.8, 3.667, 10.137], [0.608, 2.029, 7.825], [0.932, 1.259, 5.315], [1.091, 0.613, 10.069], [3.703, 7.352, 7.857], [3.531, 5.001, 10.828], [5.804, 9.42, 7.119], [5.138, 2.923, 10.469], [0.405, 8.577, 15.377], [8.168, 1.87, 6.67], [0.021, 1.488, 9.227], [9.794, 10.191, 6.546], [7.418, 6.998, 13.675], [6.054, 0.326, 13.081], [4.218, 6.444, 13.002], [0.265, 6.257, 5.426], [1.03, 7.616, 7.499], [5.348, 8.243, 6.051], [2.071, 10.156, 6.968], [5.714, 8.797, 8.623], [7.937, 3.423, 7.043], [10.048, 2.651, 10.227], [8.584, 0.428, 7.293], [2.64, 1.132, 10.268], [3.837, 3.723, 9.896], [0.0, 6.058, 11.416], [6.418, 3.913, 6.866], [10.377, 4.962, 6.333], [2.784, 7.264, 5.441], [4.671, 7.324, 10.5], [9.42, 7.638, 8.957], [7.654, 3.172, 11.174], [9.76, 9.224, 16.388], [0.256, 6.779, 8.664], [6.147, 3.586, 11.562], [9.416, 9.922, 18.875], [2.973, 2.084, 6.745], [9.357, 5.055, 10.726], [0.846, 8.879, 5.099], [0.824, 5.444, 12.621], [8.918, 4.305, 6.088], [9.067, 2.068, 15.483], [3.557, 0.323, 24.837], [10.177, 7.321, 23.374], [6.043, 2.071, 23.073], [9.414, 2.027, 20.721], [6.041, 5.57, 23.081], [4.742, 7.331, 21.17], [3.343, 2.66, 19.543], [7.522, 2.084, 20.108], [4.748, 5.228, 18.787], [0.47, 7.837, 18.837], [0.792, 9.069, 23.081], [8.423, 5.921, 19.601], [0.789, 5.572, 23.087], [10.325, 5.635, 20.207], [6.891, 6.018, 17.055], [2.264, 2.072, 24.465], [2.175, 1.163, 18.847], [8.806, 3.82, 24.842], [8.766, 2.076, 22.878], [2.641, 2.386, 13.94], [2.109, 9.906, 20.139], [3.519, 2.078, 22.881], [9.965, 0.216, 21.315], [10.177, 3.821, 23.37], [3.979, 3.617, 17.52], [2.83, 1.976, 17.0], [1.771, 6.518, 17.96], [5.211, 2.163, 20.268], [6.042, 9.07, 23.078], [3.426, 7.541, 18.804], [5.014, 3.484, 15.93], [3.518, 9.069, 22.885], [3.555, 3.82, 24.84], [8.764, 5.57, 22.885], [2.263, 5.57, 24.47], [4.147, 9.176, 19.96], [5.933, 8.586, 18.855], [0.29, 9.113, 20.333], [2.263, 9.069, 24.469], [1.975, 1.078, 15.353], [8.806, 0.323, 24.832], [8.804, 7.321, 24.843], [7.512, 9.069, 24.466], [10.028, 3.89, 21.19], [10.18, 0.321, 23.365], [6.364, 3.82, 24.891], [3.514, 5.57, 22.883], [7.514, 2.072, 24.462], [3.554, 7.32, 24.838], [4.93, 0.321, 23.367], [6.367, 0.323, 24.891], [1.114, 3.819, 24.897], [3.857, 5.632, 20.601], [7.512, 5.569, 24.468], [0.374, 1.905, 19.388], [4.323, 1.488, 13.228], [1.117, 0.322, 24.892], [1.114, 7.323, 24.901], [6.364, 7.321, 24.894], [8.36, 3.471, 15.752], [5.017, 0.285, 21.089], [4.006, 0.08, 18.579], [4.926, 3.82, 23.366], [8.766, 9.067, 22.883], [3.891, 0.318, 14.81], [0.07, 5.378, 18.235], [0.792, 2.073, 23.078], [4.927, 7.319, 23.368], [2.653, 5.023, 16.946], [5.267, 6.946, 17.706], [5.655, 2.51, 18.373], [5.018, 3.968, 21.215], [4.493, 7.155, 15.969], [7.184, 10.386, 19.439], [7.447, 8.154, 21.132], [9.532, 7.315, 11.922], [6.568, 4.924, 14.772], [8.879, 7.221, 17.543], [5.45, 0.695, 16.684], [1.282, 9.746, 14.736], [5.135, 8.454, 14.095], [5.613, 3.134, 13.006], [0.593, 3.341, 13.201], [7.68, 6.714, 9.976], [8.967, 9.259, 10.453], [6.864, 9.736, 15.283], [7.696, 3.907, 18.054], [10.25, 7.408, 21.271], [8.939, 1.196, 16.927], [1.969, 5.662, 20.053], [1.254, 7.403, 16.134], [2.528, 5.666, 14.588], [7.051, 5.404, 21.076]]}, "structure_after_r2SCAN": {"cell_angstrom": [10.5, 10.5, 30.0], "elements": "Si Si O O Si O O Si O Si Si Si O O O O Si Si O O O O Si O O O O O Si O Si O O O O O Si O Si O Si O O O O O O O O O Si O Si Si Si Si O Si O O O O O Si Si O O O O O O Si O Hf O Hf O O O O O O O O O Hf O Hf Hf O O O O O O Hf Hf O Hf Hf O O O O O O Hf Hf O Hf Hf Hf O O Hf O Hf O O Hf O Hf O O Hf Hf O Hf O O O O O O Hf O O O O Hf O Hf O O O Ag Ag O Sr Sr Sr O Sr O Ag Ag Ag O Sr O O O O Sr Ag", "tags": "011000010001101000101101010110100101011010111000000101110001111011010101222121111121211212211212111121122221112122212222222212112221112211221111111111111111111111111", "positions_angstrom": [[4.136, 7.156, 6.298], [7.552, 10.472, 13.772], [8.454, 1.277, 14.126], [8.192, 3.64, 8.616], [0.783, 10.255, 5.95], [3.46, 0.611, 8.982], [5.888, 6.121, 8.517], [4.612, 6.035, 11.504], [10.328, 5.417, 7.895], [1.398, 2.364, 6.444], [1.23, 7.497, 5.869], [10.142, 10.471, 17.283], [10.081, 7.737, 14.287], [1.045, 3.868, 6.02], [2.567, 2.751, 10.029], [9.166, 0.664, 8.815], [3.33, 0.616, 7.375], [4.938, 7.411, 8.914], [6.083, 5.254, 11.354], [4.761, 0.127, 6.836], [0.353, 1.979, 14.907], [1.216, 0.341, 17.131], [5.347, 4.935, 7.495], [3.364, 0.733, 11.629], [4.253, 4.158, 8.404], [8.511, 9.432, 12.847], [7.31, 9.97, 7.051], [1.017, 6.445, 10.066], [8.877, 7.838, 13.202], [4.71, 5.647, 6.179], [8.833, 3.67, 10.116], [0.608, 2.029, 7.825], [0.932, 1.259, 5.315], [1.096, 0.598, 10.063], [3.703, 7.352, 7.857], [3.556, 4.992, 10.836], [5.804, 9.42, 7.119], [5.148, 2.915, 10.484], [0.63, 8.524, 15.251], [8.168, 1.87, 6.67], [0.029, 1.476, 9.224], [9.794, 10.191, 6.546], [7.546, 7.045, 13.529], [6.231, 0.375, 12.896], [4.299, 6.419, 12.993], [0.265, 6.257, 5.426], [1.03, 7.616, 7.499], [5.348, 8.243, 6.051], [2.071, 10.156, 6.968], [5.714, 8.797, 8.623], [7.937, 3.423, 7.043], [10.073, 2.648, 10.214], [8.584, 0.428, 7.293], [2.645, 1.124, 10.271], [3.847, 3.715, 9.899], [0.087, 6.012, 11.361], [6.418, 3.913, 6.866], [10.377, 4.962, 6.333], [2.784, 7.264, 5.441], [4.663, 7.335, 10.496], [9.43, 7.64, 8.98], [7.692, 3.179, 11.148], [10.004, 9.197, 16.267], [0.256, 6.779, 8.664], [6.194, 3.613, 11.527], [9.653, 9.931, 18.735], [2.973, 2.084, 6.745], [9.392, 5.064, 10.677], [0.846, 8.879, 5.099], [0.907, 5.329, 12.53], [8.918, 4.305, 6.088], [9.274, 2.036, 15.321], [3.791, 0.324, 24.682], [10.411, 7.322, 23.218], [6.277, 2.072, 22.918], [9.67, 2.01, 20.566], [6.274, 5.571, 22.925], [5.019, 7.336, 21.045], [3.636, 2.552, 19.415], [7.772, 2.096, 19.997], [5.052, 5.159, 18.67], [0.825, 7.946, 18.648], [1.026, 9.07, 22.926], [8.676, 5.872, 19.485], [1.023, 5.572, 22.932], [10.581, 5.596, 20.121], [7.155, 6.047, 16.91], [2.498, 2.073, 24.31], [2.437, 1.111, 18.714], [9.039, 3.821, 24.687], [9.0, 2.077, 22.723], [2.878, 2.465, 13.922], [2.368, 9.913, 20.077], [3.753, 2.079, 22.726], [10.213, 0.212, 21.165], [10.41, 3.822, 23.215], [4.241, 3.583, 17.446], [3.117, 1.928, 16.868], [2.009, 6.503, 17.829], [5.538, 2.166, 20.189], [6.276, 9.071, 22.923], [3.694, 7.382, 18.815], [5.351, 3.529, 15.907], [3.751, 9.07, 22.73], [3.789, 3.821, 24.685], [8.997, 5.571, 22.73], [2.497, 5.57, 24.315], [4.368, 9.149, 19.858], [6.162, 8.568, 18.705], [0.548, 9.119, 20.199], [2.496, 9.07, 24.313], [2.198, 1.042, 15.26], [9.039, 0.324, 24.677], [9.038, 7.322, 24.688], [7.746, 9.07, 24.311], [10.295, 3.85, 21.054], [10.414, 0.322, 23.21], [6.598, 3.82, 24.736], [3.748, 5.571, 22.728], [7.748, 2.073, 24.307], [3.788, 7.321, 24.683], [5.164, 0.322, 23.212], [6.6, 0.324, 24.736], [1.348, 3.82, 24.742], [4.079, 5.675, 20.441], [7.746, 5.57, 24.313], [0.623, 1.866, 19.227], [4.476, 1.502, 13.124], [1.351, 0.323, 24.736], [1.348, 7.324, 24.746], [6.598, 7.322, 24.739], [8.644, 3.473, 15.587], [5.268, 0.272, 20.907], [4.123, -0.132, 18.335], [5.16, 3.821, 23.211], [9.0, 9.068, 22.728], [4.09, 0.31, 14.671], [0.308, 5.433, 18.125], [1.026, 2.074, 22.923], [5.16, 7.32, 23.212], [2.882, 4.953, 16.867], [5.529, 6.924, 17.626], [5.908, 2.411, 18.271], [5.249, 3.988, 21.069], [4.664, 7.217, 15.958], [7.448, 10.292, 19.413], [7.737, 7.975, 21.024], [9.684, 7.299, 11.852], [6.836, 4.954, 14.68], [9.116, 7.25, 17.515], [5.656, 0.612, 16.621], [1.533, 9.688, 14.624], [5.215, 8.457, 14.046], [5.713, 3.198, 12.992], [0.608, 3.285, 13.128], [7.696, 6.779, 10.085], [9.073, 9.289, 10.467], [7.03, 9.743, 15.1], [7.876, 3.888, 17.886], [10.5, 7.4, 21.098], [9.144, 1.161, 16.75], [2.179, 5.606, 19.935], [1.455, 7.313, 15.969], [2.668, 5.391, 14.492], [7.26, 5.207, 20.875]]}, "run_times": ["melt and quench of 2 cells with the learned potential PET-MAD, 64 runs (165 atoms): 2,866 to 7,043 s each on 4 vCPUs (AMD EPYC, Intel Xeon).", "r²SCAN relaxation, 124 runs (165 atoms): 115 to 1,288 s each on 16 vCPUs (AMD EPYC, Intel Xeon).", "HSE06 single point, 4 runs (165 atoms): 513 to 999 s each on 16 vCPUs (AMD EPYC, Intel Xeon)."]}